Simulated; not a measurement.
{"formula": "Na7Co2O6", "space_group": "Cc", "property": "electric field gradients and quadrupole couplings", "method": {"name": "r²SCAN+U (U = 2.3 eV on Co)", "program": "dft", "known_error": "In our tests on 74 crystals, none a known magnet or with a U, 83 quadrupole couplings lay typically 10% from the measured ones, but small ones can be far off, and in four salts with nearly degenerate d orbitals Fe's Mössbauer splittings were mostly 1.6 to 3 times too large."}, "notes": ["The gradients are for atoms at rest. Vzz is the tensor's principal value of largest size. A coupling is the size of eQVzz/h, for the isotope's tabulated quadrupole moment Q (Stone, IAEA, INDC(NDS)-0833, 2021). A site's number counts its element's sites in the structure's order.", "The gradients are those of the magnetic state, whose order, uneven filling of the orbitals or slight distortion can give a site a gradient or an asymmetry that the structure's symmetry forbids. Where it makes a site's atoms differ, the largest is given. An NQR line leaves out the hyperfine field of that order, which would split it.", "The remaining notes are on the crystal's structure and ground state.", "In our tests on oxides, the gap in r²SCAN with a U missed measured ones by 0.5 eV on average, and was about as often too wide as too narrow.", "r²SCAN+U can choose the wrong magnetic order, or give one to a crystal that really has none.", "With a U, an order of the d orbitals can distort a crystal far more than it really does."], "caution": "Some of these results are doubtful; see the notes after them.", "structure": {"cell": {"a": 14.459, "b": 5.753, "c": 10.585, "beta": 105.13}, "sites": [["Na", "4a", 0, 0.0324, 0], ["Na", "4a", 0.0499, 0.4597, 0.3904], ["Na", "4a", 0.1027, 0.0993, 0.7853], ["Na", "4a", 0.205, 0.1276, 0.5387], ["Na", "4a", 0.2639, 0.4316, 0.943], ["Na", "4a", 0.3257, 0.1394, 0.3439], ["Na", "4a", 0.4369, 0.0944, 0.0955], ["Co", "4a", 0.143, 0.3868, 0.1564], ["Co", "4a", 0.3893, 0.3858, 0.7317], ["O", "4a", 0.09, 0.3178, 0.6037], ["O", "4a", 0.1438, 0.234, 0.9979], ["O", "4a", 0.1732, 0.264, 0.3207], ["O", "4a", 0.3649, 0.2704, 0.5702], ["O", "4a", 0.3855, 0.2264, 0.8747], ["O", "4a", 0.4376, 0.3318, 0.2693]], "relaxed_in": "r²SCAN+U (U = 2.3 eV on Co)", "starting_structure": "a measured one from the Crystallography Open Database"}, "values": {"sites": {"Na1": {"Vzz_1e21_V_per_m2": 1.09, "asymmetry": 0.75, "Vzz_axis": "at 82° to its shortest bond (to O)", "isotope": "23Na", "quadrupole_coupling_size_MHz": 2.75, "highest_NQR_line_MHz": 1.5}, "Na2": {"Vzz_1e21_V_per_m2": 0.44, "asymmetry": 0.84, "Vzz_axis": "at 48° to its shortest bond (to O)", "isotope": "23Na", "quadrupole_coupling_size_MHz": 1.11, "highest_NQR_line_MHz": 0.617}, "Na3": {"Vzz_1e21_V_per_m2": 1.8, "asymmetry": 0.87, "Vzz_axis": "at 77° to its shortest bond (to O)", "isotope": "23Na", "quadrupole_coupling_size_MHz": 4.51, "highest_NQR_line_MHz": 2.53}, "Na4": {"Vzz_1e21_V_per_m2": 1.53, "asymmetry": 0.15, "Vzz_axis": "at 85° to its shortest bond (to O)", "isotope": "23Na", "quadrupole_coupling_size_MHz": 3.84, "highest_NQR_line_MHz": 1.93}, "Na5": {"Vzz_1e21_V_per_m2": 1.33, "asymmetry": 0.98, "isotope": "23Na", "quadrupole_coupling_size_MHz": 3.34, "highest_NQR_line_MHz": 1.92}, "Na6": {"Vzz_1e21_V_per_m2": 1.72, "asymmetry": 0.92, "Vzz_axis": "towards a neighbouring O", "isotope": "23Na", "quadrupole_coupling_size_MHz": 4.32, "highest_NQR_line_MHz": 2.45}, "Na7": {"Vzz_1e21_V_per_m2": 1.46, "asymmetry": 0.88, "Vzz_axis": "at 72° to its shortest bond (to O)", "isotope": "23Na", "quadrupole_coupling_size_MHz": 3.68, "highest_NQR_line_MHz": 2.06}, "Co1": {"Vzz_1e21_V_per_m2": 3.91, "asymmetry": 0.26, "isotope": "59Co", "quadrupole_coupling_size_MHz": 39.7, "highest_NQR_line_MHz": 8.45}, "Co2": {"Vzz_1e21_V_per_m2": 9.35, "asymmetry": 0.3, "isotope": "59Co", "quadrupole_coupling_size_MHz": 94.9, "highest_NQR_line_MHz": 20.1}, "O1": {"Vzz_1e21_V_per_m2": 4.13, "asymmetry": 0.31, "isotope": "17O", "quadrupole_coupling_size_MHz": 2.56, "highest_NQR_line_MHz": 0.753}, "O2": {"Vzz_1e21_V_per_m2": 3.41, "asymmetry": 0.63, "isotope": "17O", "quadrupole_coupling_size_MHz": 2.11, "highest_NQR_line_MHz": 0.595}, "O3": {"Vzz_1e21_V_per_m2": 2.08, "asymmetry": 0.66, "isotope": "17O", "quadrupole_coupling_size_MHz": 1.29, "highest_NQR_line_MHz": 0.36}, "O4": {"Vzz_1e21_V_per_m2": -2.14, "asymmetry": 0.94, "isotope": "17O", "quadrupole_coupling_size_MHz": 1.32, "highest_NQR_line_MHz": 0.354}, "O5": {"Vzz_1e21_V_per_m2": -2.97, "asymmetry": 0.59, "isotope": "17O", "quadrupole_coupling_size_MHz": 1.84, "highest_NQR_line_MHz": 0.522}, "O6": {"Vzz_1e21_V_per_m2": -2.86, "asymmetry": 0.77, "isotope": "17O", "quadrupole_coupling_size_MHz": 1.77, "highest_NQR_line_MHz": 0.486}}}, "ground_state": {"method": "r²SCAN+U", "program": "dft", "energy_above_hull_meV_per_atom": 5, "magnetic_order": "ferrimagnetic"}, "notes_on_the_results": {"notes": ["Where the asymmetry is near 1, Vzz's sign and axis say little.", "The remaining notes are on the crystal's structure and ground state.", "The crystal's relaxation began in space group C2/c with 30 atoms in the primitive cell, and didn't keep that symmetry.", "The electrons with a U may settle in several states, and this is the lowest that a search found in this cell."]}, "run_times": {"this_property": ["r²SCAN+U single point with electric field gradients (30 atoms, 108 k-points, spin-polarised): 1.8 min on 16 vCPUs (AMD EPYC)."]}}